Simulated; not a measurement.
{"material": "amorphous Hf₁O₁.₇₁N₀.₁₉ on monolayer MoSe₂", "family": "amorphous insulators on monolayer channels", "design": {"channel": "MoSe2", "host": "Hf", "guest": null, "share": 0.3, "nitrogen": 0.1}, "what": "one periodic stack of amorphous Hf₁O₁.₇₁N₀.₁₉ and monolayer MoSe₂, with two interfaces", "formula": "Hf41Mo12H8N8O74Se24", "method": "A stack is periodic, with one perfect trigonal prismatic sheet of 12 formula units between the two faces of a film of the insulator. The film was melted and quenched alone by the learned potential PET-MAD, with every mass set to 25 u, and four hydrogens on each face, which extra anions balance (two H₂O in an oxide). Restraints kept it within 21 Å, the anions apart, and each hydrogen on an anion near its face. That potential, with D3's dispersion, laid the sheet on the film and set the stack's height. Then r²SCAN+rVV10 relaxed its atoms for up to about eight steps at Γ, and r²SCAN at one other k-point lined up the sheet and the film's middle by the potentials at their atoms. The insulator's edges are medians over 6 cells of the glass alone, which PET-MAD quenched and r²SCAN relaxed. They are from PBE0 with 1/ε∞ of exact exchange, in one snapshot of PET-MAD's zero-point and 300 K vibrations. The sheet is cut from the 2H crystal, as r²SCAN+rVV10 relaxes that. Its edges are the free sheet's in HSE06, each moved as spin–orbit coupling moves r²SCAN's. The code is our DFT code, but for the crystal, the spin–orbit shifts and the glass's ε∞, which are VASP's.", "check_against_measurements": {"summary": "This method failed its check, against 20 barriers for holes by photoemission on MoS₂ and WS₂ of one or more layers. A change of insulator was 1.31 eV off (root mean square), where 0.5 was allowed and predicting no change gives 1.28. The values were 1.0 eV off, and the worst, one each of TiO₂ and ZnO, 2.5 eV. Three changes of channel on silica were 0.95 eV off, against 0.57. Six conduction edges by internal photoemission were from 0.4 eV too low to 1.4 eV too high. These figures are from before hydrogen was tethered to the anions in the melt. The channel's gap, which the barrier for electrons subtracts, is unchecked, as are the density, the permittivity and the bonds.", "properties": {}}, "caveats": ["The barriers rest on the dipoles of the film's faces, which the potential and the assumed amount of hydrogen set, and the standard errors leave that out. The potential feels no long-range field, and nothing keeps a film unpolarised. So a stack's barriers are for the film's middle, between faces whose own can differ by 2 eV. An insulator that is grown on a sheet may meet it quite differently, and its screening of the sheet's gap isn't included.", "A stack has a gap if r²SCAN gives it over 0.3 eV at its one k-point. The others are averaged in, and the mean is unsound if they are the majority.", "By our own rule, a cell is partly crystallised if its cations' strongest Bragg peak is over half a perfect crystal's. Glassy ones have 0.15 to 0.4 of it, and some lie between.", "The hybrid's gaps of these glasses can miss those of real films by about 2 eV either way. Silica's is 9.9 eV against a measured 8.9 (Afanas'ev and Stesmans, 2000).", "The quick quench leaves defects in some films, such as molecules of water, or silicon with under four anions."], "this_stack": {"electron_barrier_ev": 1.889, "hole_barrier_ev": 1.608, "r2scan_gap_at_one_k_point_ev": 1.953}, "mean_of_all_stacks": {"electron_barrier_ev": 1.956, "hole_barrier_ev": 1.54, "percent_with_a_gap": 100.0}, "partly_crystallised": false, "strongest_bragg_peak_of_the_cations": 0.383, "closest_pair_across_without_hydrogen": {"atoms": "Se–O", "angstrom": 3.12}, "hydrogens_on_no_anion": 0, "oxygens_with_two_or_more_hydrogens": 1, "quench_ps": 14.1, "structure_from_learned_potential": {"lattice_angstrom": [[11.46, 0.0, 0.0], [-5.73, 9.924, 0.0], [0.0, 0.0, 25.53]], "sites_fractional": [["Mo", 0.1663, 0.675, 0.0656], ["Se", 0.8333, 0.3421, 0.0006], ["Se", 0.8333, 0.3422, 0.1303], ["Mo", 0.3336, 0.009, 0.0658], ["Se", 1.0, 0.6752, 0.0009], ["Se", 0.9997, 0.6751, 0.1302], ["Mo", 0.1669, 0.1752, 0.0657], ["Se", 0.8334, 0.8417, 0.0007], ["Se", 0.8337, 0.8419, 0.1306], ["Mo", 0.332, 0.5073, 0.0658], ["Se", 0.0002, 0.175, 0.0008], ["Se", 0.0003, 0.1755, 0.1304], ["Mo", 0.4999, 0.8436, 0.0665], ["Se", 0.1664, 0.5083, 0.0008], ["Se", 0.1658, 0.5081, 0.1305], ["Mo", 0.4999, 0.3418, 0.0656], ["Se", 0.1668, 0.0086, 0.001], ["Se", 0.1664, 0.0085, 0.1304], ["Mo", 0.6677, 0.6755, 0.0657], ["Se", 0.3334, 0.3421, 0.0008], ["Se", 0.3332, 0.3416, 0.1306], ["Mo", 0.8339, 0.0085, 0.0657], ["Se", 0.4995, 0.677, 0.0025], ["Se", 0.4998, 0.6744, 0.1301], ["Mo", 0.6666, 0.1761, 0.0656], ["Se", 0.3337, 0.8421, 0.0012], ["Se", 0.3317, 0.8419, 0.1305], ["Mo", 0.8332, 0.5083, 0.0655], ["Se", 0.4999, 0.1756, 0.0008], ["Se", 0.5, 0.1758, 0.1305], ["Mo", 1.0, 0.842, 0.0656], ["Se", 0.6666, 0.5087, 0.0008], ["Se", 0.6667, 0.5085, 0.1303], ["Mo", 0.9995, 0.3415, 0.0656], ["Se", 0.6665, 0.0085, 0.0012], ["Se", 0.6686, 0.0111, 0.1305], ["O", 0.3063, 0.1013, 0.7693], ["O", 0.968, 0.3148, 0.7128], ["O", 0.0986, 0.0584, 0.6728], ["O", 0.6864, 0.0558, 0.3174], ["O", 0.8336, 0.502, 0.5134], ["O", 0.6383, 0.4334, 0.4489], ["N", 0.3373, 0.2966, 0.3325], ["Hf", 0.728, 0.7338, 0.379], ["O", 0.108, 0.7026, 0.3217], ["Hf", 0.7922, 0.1998, 0.7545], ["Hf", 0.157, 0.1269, 0.3611], ["O", 0.5087, 0.7511, 0.5268], ["Hf", 0.7176, 0.7775, 0.5354], ["Hf", 0.0495, 0.8477, 0.4286], ["Hf", 0.8617, 0.0565, 0.3454], ["O", 0.4326, 0.5039, 0.7713], ["O", 0.9941, 0.4113, 0.5599], ["Hf", 0.379, 0.0172, 0.3786], ["Hf", 0.8694, 0.6982, 0.7576], ["O", 0.1141, 0.1477, 0.5226], ["N", 0.7176, 0.5284, 0.7079], ["O", 0.7142, 0.8476, 0.3229], ["Hf", 0.2466, 0.6752, 0.3797], ["Hf", 0.1528, 0.7411, 0.652], ["O", 0.7651, 0.3374, 0.6396], ["O", 0.4722, 0.3402, 0.828], ["Hf", 0.3915, 0.5534, 0.4913], ["O", 0.1813, 0.9664, 0.3537], ["O", 0.8701, 0.3555, 0.8009], ["Hf", 0.3744, 0.6229, 0.7261], ["N", 0.7675, 0.6537, 0.5783], ["Hf", 0.5804, 0.5572, 0.8243], ["Hf", 0.952, 0.6938, 0.5551], ["O", 0.2456, 0.4219, 0.6827], ["O", 0.9633, 0.2282, 0.62], ["Hf", 0.5394, 0.8614, 0.3063], ["O", 0.7933, 0.8067, 0.6976], ["O", 0.5848, 0.5459, 0.3524], ["Hf", 0.1383, 0.965, 0.7323], ["O", 0.9139, 0.9791, 0.5871], ["O", 0.7582, 0.0481, 0.6894], ["O", 0.4897, 0.1393, 0.6418], ["O", 0.4062, 0.3634, 0.5303], ["O", 0.7344, 0.3959, 0.364], ["O", 0.7753, 0.0414, 0.4181], ["O", 0.1451, 0.2168, 0.7571], ["N", 0.3415, 0.6902, 0.4498], ["Hf", 0.3729, 0.4863, 0.3581], ["O", 0.7007, 0.7346, 0.7922], ["O", 0.9068, 0.8452, 0.4923], ["O", 0.548, 0.0288, 0.413], ["O", 0.2309, 0.5763, 0.7783], ["O", 0.9913, 0.5968, 0.6077], ["O", 0.1373, 0.0451, 0.4442], ["Hf", 0.9538, 0.4122, 0.6398], ["O", 0.6101, 0.2657, 0.5331], ["O", 0.4157, 0.6734, 0.3378], ["Hf", 0.0909, 0.2398, 0.6859], ["O", 0.3118, 0.0774, 0.5486], ["O", 0.758, 0.5568, 0.824], ["O", 0.0938, 0.8571, 0.5963], ["Hf", 0.4388, 0.7288, 0.6056], ["O", 0.0475, 0.1874, 0.4068], ["O", 0.6192, 0.7639, 0.4289], ["O", 0.0555, 0.5597, 0.6932], ["Hf", 0.0235, 0.3539, 0.421], ["N", 0.4904, 0.6072, 0.6549], ["O", 0.5188, 0.9364, 0.6219], ["Hf", 0.9376, 0.043, 0.4673], ["O", 0.2675, 0.7483, 0.5745], ["O", 0.042, 0.5488, 0.4125], ["Hf", 0.7744, 0.0291, 0.6125], ["O", 0.4149, 0.3136, 0.6917], ["Hf", 0.5893, 0.9087, 0.4613], ["O", 0.0743, 0.7473, 0.4912], ["Hf", 0.6101, 0.3345, 0.6793], ["O", 0.3955, 0.1818, 0.426], ["O", 0.9139, 0.9247, 0.3933], ["O", 0.7523, 0.9608, 0.5086], ["O", 0.0272, 0.7761, 0.6986], ["O", 0.5258, 0.1846, 0.3434], ["O", 0.3957, 0.4367, 0.4277], ["O", 0.9032, 0.2573, 0.3533], ["O", 0.6621, 0.8231, 0.6055], ["N", 0.512, 0.833, 0.734], ["O", 0.9877, 0.8922, 0.7795], ["O", 0.5061, 0.8334, 0.2331], ["Hf", 0.7094, 0.1997, 0.3751], ["O", 0.3033, 0.6911, 0.6651], ["Hf", 0.8405, 0.4975, 0.4291], ["Hf", 0.105, 0.0365, 0.5942], ["O", 0.3106, 0.5113, 0.5695], ["O", 0.374, 0.8663, 0.3355], ["Hf", 0.2756, 0.7873, 0.4986], ["O", 0.9452, 0.22, 0.4978], ["O", 0.0285, 0.0953, 0.3068], ["O", 0.1828, 0.4169, 0.4801], ["O", 0.9983, 0.6462, 0.7884], ["O", 0.286, 0.9139, 0.6952], ["O", 0.1951, 0.2507, 0.6097], ["O", 0.2377, 0.8471, 0.4226], ["Hf", 0.6887, 0.6456, 0.654], ["O", 0.7081, 0.1266, 0.5654], ["Hf", 0.0392, 0.5105, 0.7691], ["Hf", 0.5384, 0.3536, 0.3822], ["Hf", 0.6304, 0.4586, 0.5341], ["O", 0.6106, 0.1752, 0.7306], ["O", 0.5674, 0.422, 0.6129], ["Hf", 0.3032, 0.188, 0.4929], ["Hf", 0.5042, 0.0865, 0.5704], ["O", 0.88, 0.6837, 0.3966], ["O", 0.1909, 0.471, 0.3696], ["Hf", 0.1104, 0.3232, 0.5497], ["Hf", 0.3836, 0.414, 0.627], ["Hf", 0.7074, 0.8843, 0.7467], ["O", 0.5909, 0.5964, 0.5034], ["Hf", 0.3385, 0.285, 0.7637], ["O", 0.4562, 0.9526, 0.5071], ["O", 0.527, 0.59, 0.8916], ["Hf", 0.4834, 0.9837, 0.6958], ["N", 0.8193, 0.3091, 0.4434], ["Hf", 0.813, 0.2987, 0.5224], ["N", 0.7869, 0.0488, 0.7957], ["H", 0.132, 0.7974, 0.3189], ["H", 0.0122, 0.6503, 0.3281], ["H", 0.3494, 0.2804, 0.294], ["H", 0.5449, 0.8896, 0.2026], ["H", 0.5204, 0.6605, 0.909], ["H", 0.7862, 0.4904, 0.8267], ["H", 0.4879, 0.2731, 0.8435], ["H", 0.8232, 0.0535, 0.8322]]}, "structure_after_r2scan": {"lattice_angstrom": [[11.46, 0.0, 0.0], [-5.73, 9.924, 0.0], [0.0, 0.0, 25.53]], "sites_fractional": [["Mo", 0.1285, 0.693, 0.0585], ["Se", 0.7948, 0.3598, 0.9931], ["Se", 0.7953, 0.3597, 0.1236], ["Mo", 0.2947, 0.026, 0.0584], ["Se", 0.9616, 0.6927, 0.9933], ["Se", 0.9619, 0.6933, 0.1235], ["Mo", 0.1285, 0.1928, 0.0581], ["Se", 0.795, 0.8593, 0.9929], ["Se", 0.7947, 0.859, 0.1233], ["Mo", 0.2938, 0.5251, 0.0581], ["Se", 0.9615, 0.1926, 0.993], ["Se", 0.9619, 0.1927, 0.1232], ["Mo", 0.461, 0.8599, 0.0588], ["Se", 0.1275, 0.5261, 0.9931], ["Se", 0.1279, 0.5256, 0.1234], ["Mo", 0.4616, 0.3598, 0.0582], ["Se", 0.1284, 0.026, 0.9931], ["Se", 0.1281, 0.0262, 0.1234], ["Mo", 0.6285, 0.6927, 0.058], ["Se", 0.2951, 0.3595, 0.9928], ["Se", 0.2947, 0.3593, 0.1233], ["Mo", 0.7953, 0.0258, 0.0582], ["Se", 0.4606, 0.694, 0.9942], ["Se", 0.4606, 0.6908, 0.1229], ["Mo", 0.6285, 0.1937, 0.0584], ["Se", 0.2949, 0.8595, 0.9934], ["Se", 0.2946, 0.8597, 0.1239], ["Mo", 0.7952, 0.526, 0.0586], ["Se", 0.4617, 0.193, 0.9932], ["Se", 0.4614, 0.1932, 0.1234], ["Mo", 0.9615, 0.8596, 0.0582], ["Se", 0.6293, 0.5259, 0.9934], ["Se", 0.6282, 0.5264, 0.1235], ["Mo", 0.9611, 0.3592, 0.0582], ["Se", 0.628, 0.0262, 0.9935], ["Se", 0.6294, 0.0274, 0.1231], ["O", 0.3175, 0.0968, 0.7719], ["O", 0.9762, 0.3069, 0.7152], ["O", 0.1109, 0.0529, 0.676], ["O", 0.6961, 0.0498, 0.3215], ["O", 0.8455, 0.4964, 0.5158], ["O", 0.6494, 0.4281, 0.4515], ["N", 0.3496, 0.2929, 0.3342], ["Hf", 0.7388, 0.7289, 0.3815], ["O", 0.1215, 0.7038, 0.3244], ["Hf", 0.8007, 0.1938, 0.7568], ["Hf", 0.1704, 0.1241, 0.3639], ["O", 0.5195, 0.7455, 0.5286], ["Hf", 0.7274, 0.7702, 0.5373], ["Hf", 0.0596, 0.8425, 0.4304], ["Hf", 0.8724, 0.0503, 0.3486], ["O", 0.4446, 0.4994, 0.7721], ["O", 0.0057, 0.4052, 0.5628], ["Hf", 0.3911, 0.0131, 0.3809], ["Hf", 0.88, 0.693, 0.7601], ["O", 0.1237, 0.1401, 0.5256], ["N", 0.7277, 0.5226, 0.7098], ["O", 0.7248, 0.8421, 0.3255], ["Hf", 0.259, 0.671, 0.381], ["Hf", 0.163, 0.734, 0.6544], ["O", 0.7752, 0.3329, 0.641], ["O", 0.4821, 0.3396, 0.8326], ["Hf", 0.4024, 0.5485, 0.4925], ["O", 0.1921, 0.9624, 0.3559], ["O", 0.8769, 0.3478, 0.8031], ["Hf", 0.3825, 0.6158, 0.7278], ["N", 0.7765, 0.6449, 0.5797], ["Hf", 0.5893, 0.5564, 0.8258], ["Hf", 0.9633, 0.6877, 0.5578], ["O", 0.2525, 0.4191, 0.6827], ["O", 0.971, 0.2194, 0.6226], ["Hf", 0.5523, 0.8578, 0.3073], ["O", 0.806, 0.8019, 0.6988], ["O", 0.5973, 0.5421, 0.3546], ["Hf", 0.1514, 0.9573, 0.7344], ["O", 0.9248, 0.9715, 0.5902], ["O", 0.7579, 0.04, 0.6902], ["O", 0.4983, 0.1334, 0.6432], ["O", 0.4155, 0.3552, 0.5326], ["O", 0.7465, 0.3914, 0.367], ["O", 0.7857, 0.0362, 0.4212], ["O", 0.1599, 0.2203, 0.7602], ["N", 0.3537, 0.6872, 0.4514], ["Hf", 0.385, 0.4824, 0.3587], ["O", 0.7126, 0.7301, 0.7925], ["O", 0.9156, 0.8395, 0.4947], ["O", 0.5588, 0.026, 0.4166], ["O", 0.2396, 0.5685, 0.7805], ["O", 0.0012, 0.5899, 0.6102], ["O", 0.1469, 0.0384, 0.4468], ["Hf", 0.9634, 0.4055, 0.6424], ["O", 0.6215, 0.2602, 0.5352], ["O", 0.4265, 0.6691, 0.3381], ["Hf", 0.1029, 0.2356, 0.6888], ["O", 0.3225, 0.0683, 0.5498], ["O", 0.7665, 0.5537, 0.8271], ["O", 0.1043, 0.8508, 0.5989], ["Hf", 0.4483, 0.7215, 0.6073], ["O", 0.0582, 0.1809, 0.4097], ["O", 0.6306, 0.7586, 0.4319], ["O", 0.0655, 0.5527, 0.6958], ["Hf", 0.0361, 0.3494, 0.4231], ["N", 0.5005, 0.6006, 0.6569], ["O", 0.5261, 0.9292, 0.6225], ["Hf", 0.9472, 0.037, 0.4705], ["O", 0.2757, 0.741, 0.5757], ["O", 0.0537, 0.5437, 0.4143], ["Hf", 0.7847, 0.0232, 0.6138], ["O", 0.4232, 0.308, 0.6944], ["Hf", 0.6002, 0.9039, 0.4642], ["O", 0.0832, 0.7424, 0.493], ["Hf", 0.6184, 0.3279, 0.6814], ["O", 0.4025, 0.1778, 0.4276], ["O", 0.9228, 0.919, 0.3966], ["O", 0.7628, 0.9557, 0.5122], ["O", 0.0373, 0.7691, 0.701], ["O", 0.5372, 0.1807, 0.3463], ["O", 0.4079, 0.4339, 0.4286], ["O", 0.9142, 0.2511, 0.3563], ["O", 0.6722, 0.8157, 0.6077], ["N", 0.5209, 0.8256, 0.7356], ["O", 0.0015, 0.8871, 0.7819], ["O", 0.5278, 0.8401, 0.2332], ["Hf", 0.721, 0.1951, 0.3786], ["O", 0.3139, 0.6854, 0.6667], ["Hf", 0.8525, 0.4926, 0.4315], ["Hf", 0.1146, 0.03, 0.5974], ["O", 0.3228, 0.5059, 0.5712], ["O", 0.3891, 0.8647, 0.3376], ["Hf", 0.2853, 0.7826, 0.5003], ["O", 0.9564, 0.2147, 0.5007], ["O", 0.04, 0.09, 0.3103], ["O", 0.1942, 0.4096, 0.4821], ["O", 0.0076, 0.6378, 0.7905], ["O", 0.2978, 0.907, 0.6974], ["O", 0.2044, 0.2439, 0.6124], ["O", 0.2489, 0.8425, 0.4245], ["Hf", 0.6996, 0.6401, 0.6556], ["O", 0.718, 0.1205, 0.5673], ["Hf", 0.0475, 0.5021, 0.7713], ["Hf", 0.5495, 0.3501, 0.3847], ["Hf", 0.6408, 0.4521, 0.5363], ["O", 0.619, 0.1695, 0.7322], ["O", 0.5764, 0.4151, 0.6153], ["Hf", 0.311, 0.1802, 0.4956], ["Hf", 0.5147, 0.0804, 0.5723], ["O", 0.8898, 0.6785, 0.3991], ["O", 0.2037, 0.4668, 0.3719], ["Hf", 0.1212, 0.3177, 0.5522], ["Hf", 0.3939, 0.408, 0.6285], ["Hf", 0.7171, 0.8781, 0.7471], ["O", 0.5995, 0.5888, 0.5058], ["Hf", 0.3505, 0.2802, 0.7672], ["O", 0.4669, 0.9461, 0.5093], ["O", 0.5328, 0.6068, 0.8889], ["Hf", 0.4963, 0.9776, 0.6972], ["N", 0.8326, 0.3051, 0.4461], ["Hf", 0.824, 0.2939, 0.5254], ["N", 0.8011, 0.0435, 0.7957], ["H", 0.1448, 0.799, 0.3225], ["H", 0.0251, 0.6499, 0.3293], ["H", 0.3626, 0.2765, 0.2958], ["H", 0.5578, 0.901, 0.2039], ["H", 0.5066, 0.6714, 0.8987], ["H", 0.7949, 0.4876, 0.8304], ["H", 0.5038, 0.276, 0.8477], ["H", 0.8469, 0.0461, 0.8301]]}, "definitions": "The barrier for holes is the channel's valence edge less the insulator's, and that for electrons is the insulator's conduction edge less the channel's. By our own rule, the glass's valence edge passes over one filled level for every 20 anions, which in oxides usually puts it 0.2 to 0.7 eV under the highest, and with nitrogen can put it further. Its conduction edge passes over up to as many empty levels that are spread over fewer than ten atoms.", "run_times": ["r²SCAN and HSE06 on the channel in our DFT code, 2 runs (3 to 12 atoms): 10 to 58 s each on 16 vCPUs (AMD EPYC).", "melt, quench and vibrations of the glass with PET-MAD, 6 runs (99 atoms): 1,754 to 2,446 s each on 4 vCPUs (AMD EPYC).", "r²SCAN relaxation of the glass in our DFT code, 6 runs (99 atoms): 129 to 827 s each on 16 vCPUs (AMD EPYC, Intel Xeon).", "levels of the glass in our DFT code, once with HSE06 and twice with dielectric-dependent PBE0, 6 runs (99 atoms): 423 to 873 s each on 16 vCPUs (AMD EPYC, Intel Xeon).", "melt and quench of the film with PET-MAD, 16 runs (131 atoms): 1,026 to 1,591 s each on 4 vCPUs (AMD EPYC, Intel Xeon).", "relaxation of the sheet on the film with PET-MAD and D3, 16 runs (167 atoms): 233 to 711 s each on 4 vCPUs (AMD EPYC, Intel Xeon).", "r²SCAN+rVV10 relaxation of the stack in our DFT code, 16 runs (167 atoms): 104 to 283 s each on 16 vCPUs (AMD EPYC, Intel Xeon)."]}